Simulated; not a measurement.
{"formula": "Zr3FeN", "space_group": "Cmcm", "property": "orbital make-up of the electronic states", "method": {"name": "r²SCAN, with Löwdin's projections of the states", "program": "our DFT code", "known_error": "In our tests on 61 crystals, our DFT code and VASP agreed within 0.05 eV on a centre and 1 point on a share nine times in ten, but another choice of orbitals often changes a share by 10 to 60% of itself, and typically moves a centre by 0.1 eV, or by 0.3 for an early metal's d and 0.7 for a metal's p."}, "notes": ["Our DFT code projects the states on free atoms' orbitals, made orthogonal by Löwdin's method, and our own script averages over energy, so counts and shares are approximate.", "A shell's centre is the mean energy of the middle 80% of its filled states, over all its element's atoms, and its marks are the means around their 10% and 90% points. Its count includes its share of the bonds, so a formally empty shell has one too.", "What a shell has below the lowest energy that is counted, as in the 2s bands of N, O and F, is left out, so its count can be short.", "Energies are from the Fermi level, and states are counted down to −12 eV. A shell may have gaps between its marks, so its centre is a mean and needn't be a level. Weight in a distant band can pull a mark far out, and the centre too.", "Densities of states are of both spins, and are converged to about 5%, except beside narrow peaks and in dips. Those at the Fermi level are averaged over about 0.1 eV, so beside a steep edge they take in its tail.", "The rest of the states lies in shells that aren't named, such as most elements' outer s, or in no orbital, as between the atoms. Most metals' empty p shells aren't projected on, so their neighbours' counts and shares take in part of that weight.", "The remaining notes are on the crystal's structure and ground state.", "r²SCAN can give a metal moments that are too large, or that the real one lacks, and can choose the wrong order."], "structure": {"cell": {"a": 3.324, "b": 11.35, "c": 8.693}, "sites": [["Zr", "4c", 0, 0.0616, 0.25], ["Zr", "8f", 0, 0.3678, 0.0606], ["Fe", "4c", 0, 0.7427, 0.25], ["N", "4a", 0, 0, 0]], "relaxed_in": "r²SCAN", "starting_structure": "a calculated one, made by putting other elements into a structure from the Materials Project or the Crystallography Open Database and relaxing it with the learned potential PET-OMat"}, "values": {"filled_shells": {"Zr 4d": {"electrons_per_atom": 2.9, "centre_eV": -2.02, "lower_mark_eV": -4.9, "upper_mark_eV": -0.4}, "Fe 3d": {"electrons_per_atom": 6.8, "centre_eV": -2.05, "lower_mark_eV": -3.0, "upper_mark_eV": -0.5}, "N 2p": {"electrons_per_atom": 4.1, "centre_eV": -4.63, "lower_mark_eV": -5.5, "upper_mark_eV": -2.8}}, "states_at_the_fermi_level_per_eV_per_atom": 0.68, "mean_states_per_eV_per_atom_in_ranges_from_the_fermi_level": {"−1.5 to 0 eV": 0.91, "−0.3 to 0 eV": 0.79, "0 to 0.3 eV": 0.65, "0 to 1.5 eV": 0.67}, "shares_at_the_fermi_level_percent": {"Zr 4d": 58, "Fe 3d": 26, "N 2p": 2, "the rest": 14}, "states_at_the_fermi_level_per_eV_per_atom_of_its_element": {"Zr 4d": 0.66, "Fe 3d": 0.89, "N 2p": 0.07}}, "ground_state": {"method": "r²SCAN", "program": "our DFT code", "energy_above_hull_meV_per_atom": 47, "magnetic_order": "antiferromagnetic"}, "notes_on_the_results": {"notes": ["Within 1.5 eV of the Fermi level the density of states, per eV and atom and averaged over about 0.1 eV, is highest (1.20) at the lower end of that range. Within 1.5 eV of the Fermi level it is lowest (0.37) at +0.35 eV."]}, "run_times": {"this_property": ["Our DFT code, r²SCAN single point with density of states (10 atoms, 484 k-points, 3,528-point k-mesh for the density of states, spin-polarised): 2.5 min on 16 vCPUs (AMD EPYC)."]}}